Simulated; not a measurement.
{"formula": "ZrTaFeRu", "space_group": "P4mm", "property": "Mössbauer parameters", "of": {"nucleus": "99Ru"}, "method": {"name": "r²SCAN", "program": "dft", "known_error": "In our tests its isomer shifts missed 11 measured ones by 0.06 mm/s on average, of a range of 1.9."}, "notes": ["The parameters are for atoms at rest. Velocities are for the γ ray of 89.4 keV. The coupling is eQVzz, for the excited level's tabulated quadrupole moment Q of +231 mb (Stone, IAEA, INDC(NDS)-0833, 2021).", "The hyperfine field rests on the calculated magnetic order, leaves out its orbital and dipolar parts, which can be as large, and isn't given as a value. In our tests on two oxides, with parallel spins, it was 0.9 and 2.9 times the measured one.", "The isomer shift is against Ru metal, from the density at the nucleus by a straight line that is fitted to the measured shifts of 11 sites. Four of those are complex ions, which we calculated in salts of our own choice. We haven't compared this nucleus's calculated couplings with measured ones.", "Spin–orbit coupling is left out, which can move the gradients at and beside Ta. In our tests it moved some heavy elements' by next to nothing, and Bi's in Bi₂Se₃ by over half.", "The gradients are those of the magnetic state, whose order, uneven filling of the orbitals or slight distortion can give a site a gradient or an asymmetry that the structure's symmetry forbids.", "The remaining notes are on the crystal's structure and ground state.", "r²SCAN puts the magnetic metals Cr, Fe and Co too low in energy beside many of their compounds, so one that has been made can seem unstable, most of all where that element is among its competing phases.", "r²SCAN can give a metal moments that are too large, or that the real one lacks, and can choose the wrong order."], "structure": {"cell": {"a": 3.149, "c": 6.43}, "sites": [["Zr", "1a", 0, 0, 0], ["Ta", "1a", 0, 0, 0.4854], ["Fe", "1b", 0.5, 0.5, 0.2618], ["Ru", "1b", 0.5, 0.5, 0.7294]], "relaxed_in": "r²SCAN", "starting_structure": "a calculated one from the Alexandria database"}, "values": {"sites": {"Ru": {"isomer_shift_mm_per_s": 0.02, "quadrupole_coupling_mm_per_s": 0.05, "Vzz_1e21_V_per_m2": 0.62, "asymmetry": 0, "Vzz_axis": "along c (towards a neighbouring Fe)", "contact_hyperfine_field_T": null}}}, "ground_state": {"method": "r²SCAN", "program": "dft", "energy_above_hull_meV_per_atom": 87, "magnetic_order": "ferromagnetic"}, "notes_on_the_results": {"notes": ["At Ru the calculation gives a contact hyperfine field of +0.9 T, counted as positive along the crystal's net spin moment.", "By Löwdin's projections, Ru's d orbitals hold 7.39 electrons, and dxy + dx²−y² − (dxz + dyz)/2 − dz² is +0.01, with z along the axis of Vzz. These counts move charge from anions to cations, so they compare only between sites with like neighbours, and to about 0.03 electron. A positive imbalance makes Vzz more positive, but uneven p orbitals, which aren't counted, often outweigh it."]}, "run_times": {"this_property": ["r²SCAN single point with electric field gradients, 2 runs (4 atoms, spin-polarised): 46 s (5,832 k-points) and 92 s (15,000 k-points) on 16 vCPUs (AMD EPYC).", "r²SCAN single point (4 atoms, 3,600 k-points, spin-polarised): 1.8 min on 4 vCPUs (AMD EPYC).", "Together these used 44 vCPU-minutes."]}}